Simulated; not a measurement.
{"formula": "KPuGeSe4", "space_group": "P2_1", "property": "relaxed structure and formation energy", "method": {"name": "r²SCAN+rVV10", "program": "dft", "known_error": "On compounds of Pa to Cm in our tests, with or without rVV10, it missed over 50 measured formation enthalpies by 0.07 to 0.08 eV per atom and 147 volumes by 2.2% on average."}, "notes": ["A learned potential took the relaxation's first steps, and DFT finished it. No distortion of lower symmetry was looked for, except any that an order of spins or orbitals brings, so the crystal may be unstable against one.", "The values with spin–orbit coupling rest on a further run, with no atom moved and the spins started along c. All the others leave it out. With Pa to Cm we haven't tested the coupling's effect on the formation energy against measurement, and it can differ much between functionals and between programs.", "The hull is built from a list of measured and predicted phases of these elements, in the same method. Most of those were relaxed by a learned potential and then loosely by DFT, which in a few left the potential's cell as it was.", "In our tests the cohesive energies of Th to Cm missed by up to 1 eV per atom.", "The density takes Pu's mass number as 244.", "A label such as Se1 counts that element's sites, in the structure's order.", "Our list of phases has no other structure of this formula, so none was compared.", "A partly filled 5f shell has several states in r²SCAN, and a calculation can end in one that is up to 0.1 eV per atom above the lowest, with another gap and another ranking of the magnetic orders.", "The moments on plutonium are the spins alone, without the orbital moment, which opposes the spin and is usually as large or larger. The real moments on plutonium, and their order, may be quite different, or they may vanish. With five 5f electrons plutonium's real moment is about 1 μB at most, and with six it is zero, so a larger spin here doesn't mean a larger real moment.", "Plutonium has no stable isotope, so this crystal is radioactive.", "With spin–orbit coupling a gap in r²SCAN+rVV10 is usually too narrow, so it needn't be nearer the real one than the gap without.", "r²SCAN+rVV10 can choose the wrong magnetic order, or give one to a crystal that really has none."], "caution": "Some of these results are doubtful; see the notes after them.", "structure": {"cell": {"a": 6.814, "b": 7.015, "c": 8.83, "beta": 107.87}, "sites": [["K", "2a", 0.2517, 0, 0.4395], ["Pu", "2a", 0.2641, 0.0114, 0.9415], ["Ge", "2a", 0.2828, 0.472, 0.1808], ["Se", "2a", 0.0698, 0.4107, 0.9198], ["Se", "2a", 0.0849, 0.4686, 0.3539], ["Se", "2a", 0.4662, 0.7295, 0.7698], ["Se", "2a", 0.4875, 0.7481, 0.2135]], "relaxed_in": "r²SCAN+rVV10", "before_relaxation": {"source": "a guess, made by putting other elements into another crystal's structure, and relaxing or resizing it with learned potentials", "space_group": "P2_1", "cell": {"a": 6.908, "b": 7.068, "c": 9.097, "beta": 107.85}, "sites": [["K", "2a", 0.2446, 0, 0.4373], ["Pu", "2a", 0.2661, 0.0214, 0.9439], ["Ge", "2a", 0.2794, 0.4735, 0.178], ["Se", "2a", 0.068, 0.4133, 0.9236], ["Se", "2a", 0.0788, 0.4638, 0.3427], ["Se", "2a", 0.4693, 0.7356, 0.7747], ["Se", "2a", 0.4798, 0.749, 0.2072]]}}, "values": {"formation_energy_eV_per_atom": -1.215, "energy_above_hull_meV_per_atom": 0, "cohesive_energy_eV_per_atom": 4.0, "band_gap_eV": 0.81, "gap_is_direct": true, "least_direct_gap_eV": 0.81, "density_g_per_cm3": 5.55, "volume_Å3_per_atom": 28.69, "magnetic_order": "ferromagnetic", "kind_of_order_is_decided_in_this_method": false, "net_moment_μB_per_formula_unit": 5.0, "formation_energy_with_spin_orbit_eV_per_atom": -1.2, "band_gap_with_spin_orbit_eV": 0.63, "dimensions_of_bonding": 3, "is_polar": true, "nearest_neighbours_Å": {"Ge–Se": 2.33, "Pu–Se": 2.96, "K–Se": 3.32}, "neighbours": {"K": "8 Se at 3.32 to 3.90 Å and 1 Ge at 3.85 Å [1 more Se at 4.33 Å]", "Pu": "7 Se at 2.96 to 3.08 Å", "Ge": "4 Se (1 at 2.33, 1 at 2.35 and 2 at 2.36 Å) [GeSe₄ tetrahedron, angles 102 to 116°]", "Se1": "1 Ge at 2.36 Å, 2 Pu at 2.98 and 3.08 Å and 1 K at 3.32 Å", "Se2": "1 Ge at 2.33 Å, 1 Pu at 2.96 Å and 3 K (1 at 3.35, 1 at 3.48 and 1 at 3.90 Å)", "Se3 and Se4": "1 Ge at 2.35 to 2.36 Å, 2 Pu at 2.99 to 3.06 Å and 2 K at 3.41 to 3.50 Å"}, "shortest_distances_of_other_pairs_Å": {"Pu–Ge": 3.56}, "lowest_mixture_of_other_formulas": [{"formula": "K2Ge2Se5", "space_group": "P2_1/c", "share_of_atoms": 0.643, "formation_energy_eV_per_atom": -0.793, "structure_is_from": "the Materials Project"}, {"formula": "Pu2Se3", "space_group": "Pnma", "share_of_atoms": 0.357, "formation_energy_eV_per_atom": -1.929, "structure_is_from": "the Materials Project"}], "energy_above_that_mixture_meV_per_atom": -16}, "notes_on_the_results": {"notes": ["Through its 7 Se, Pu shares edges with 2 Pu and 3 Ge, and corners with 2 Pu and 1 Ge. Through its 4 Se, Ge shares edges with 3 Pu, and a corner with 1 Pu. That count leaves out K.", "The formation energy is relative to bcc K, distorted δ-Pu (not its usual form, antiferromagnetic in r²SCAN+rVV10, unlike the real metal), diamond Ge and trigonal Se.", "The magnetic order is undecided, since the lowest states are too close to rank with confidence.", "The band gap is direct, at the zone-boundary point k = (0.5, 0, −0.5). Both edges of the gap belong to the majority spin. The valence bands are as high at the zone-boundary point k = (0.5, 0, 0), to within 0.01 eV. r²SCAN puts the filled 5f levels of plutonium too high and the empty ones too low, so the real gap may be much wider than r²SCAN's. Here k is in the reciprocal axes of the conventional cell."]}, "run_times": {"relaxation_and_ground_state": ["The learned potential PET-OMat, first guess at the structure, which DFT may not use (14 atoms): 12 s on 4 vCPUs (Intel Xeon).", "r²SCAN+rVV10 single point, 2 runs (14 atoms, spin-polarised): 2.6 min (30 k-points, light settings) and 10 min (24 k-points) on 4 vCPUs (Intel Xeon).", "r²SCAN+rVV10 single point, 17 runs (spin-polarised): from 26 s (14 atoms, 36 k-points, light settings) to 7.5 min (28 atoms, 60 k-points) on 16 vCPUs, summing to 49 min.", "r²SCAN+rVV10 relaxation (14 atoms, 48 k-points, spin-polarised, 8 steps): 11 min on 16 vCPUs (Intel Xeon).", "r²SCAN+rVV10 single point with band energies, 3 runs (14 atoms, spin-polarised): from 2.2 min (30 k-points, bands at 20 k-points) to 15 min (120 k-points, bands at 128 k-points) on 16 vCPUs (Intel Xeon), summing to 24 min.", "r²SCAN+rVV10+SOC single point with band energies, 2 runs (14 atoms, 30 k-points): 14 min (bands at 20 k-points) and 43 min (with a search for the band edges over many further k-points) on 16 vCPUs (Intel Xeon).", "Together these used 39 vCPU-hours."]}}